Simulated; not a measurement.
{"formula": "C21H14IN", "space_group": "P-1", "property": "orbital make-up of the electronic states", "method": {"name": "r²SCAN+rVV10, with Löwdin's projections of the states", "program": "our DFT code", "known_error": "In our tests on 61 crystals, our DFT code and VASP agreed within 0.05 eV on a centre and 1 point on a share nine times in ten, but another choice of orbitals often changes a share by 10 to 60% of itself, and typically moves a centre by 0.1 eV, or by 0.3 for an early metal's d and 0.7 for a metal's p."}, "notes": ["Our DFT code projects the states on free atoms' orbitals, made orthogonal by Löwdin's method, and our own script averages over energy, so counts and shares are approximate.", "A shell's centre is the mean energy of the middle 80% of its filled states, over all its element's atoms, and its marks are the means around their 10% and 90% points. Its count includes its share of the bonds, so a formally empty shell has one too.", "What a shell has below the lowest energy that is counted, as in the 2s bands of N, O and F, is left out, so its count can be short.", "Energies are from the valence-band top, and states are counted down to −12 eV. A shell may have gaps between its marks, so its centre is a mean and needn't be a level. Weight in a distant band can pull a mark far out, and the centre too.", "The shares of the highest filled and the lowest empty state are means over any states that are degenerate with them. Those within 0.3 eV can differ, since a flatter band nearby can outweigh that state.", "The rest of the states lies in shells that aren't named, such as most elements' outer s, or in no orbital, as between the atoms.", "These states are calculated without spin–orbit coupling, which would split I 5p.", "The remaining notes are on the crystal's structure and ground state.", "In a crystal of molecules, the gap in r²SCAN+rVV10 was typically 35 to 45% narrower than by G₀W₀ in our tests."], "structure": {"cell": {"a": 9.448, "b": 9.575, "c": 9.888, "alpha": 63.33, "beta": 83.86, "gamma": 80.84}, "sites": [["C", "2i", 0.0313, 0.4804, 0.2198], ["C", "2i", 0.0468, 0.3355, 0.2083], ["C", "2i", 0.0902, 0.4791, 0.7096], ["C", "2i", 0.1074, 0.184, 0.8443], ["C", "2i", 0.1259, 0.3225, 0.7124], ["C", "2i", 0.1425, 0.0387, 0.8426], ["C", "2i", 0.1557, 0.5695, 0.151], ["C", "2i", 0.153, 0.7496, 0.5315], ["C", "2i", 0.1845, 0.3105, 0.5813], ["C", "2i", 0.1973, 0.0282, 0.7105], ["C", "2i", 0.1954, 0.5915, 0.629], ["C", "2i", 0.2099, 0.654, 0.2143], ["C", "2i", 0.2193, 0.1646, 0.58], ["C", "2i", 0.2278, 0.5622, 0.0228], ["C", "2i", 0.2544, 0.8522, 0.4561], ["C", "2i", 0.3318, 0.7283, 0.1518], ["C", "2i", 0.3425, 0.5387, 0.6475], ["C", "2i", 0.3486, 0.6373, 0.9582], ["C", "2i", 0.4002, 0.72, 0.0234], ["C", "2i", 0.3998, 0.7997, 0.4793], ["C", "2i", 0.4433, 0.6425, 0.5753], ["H", "2i", 0.0403, 0.7917, 0.5107], ["H", "2i", 0.0687, 0.1911, 0.9485], ["H", "2i", 0.1287, 0.9322, 0.9452], ["H", "2i", 0.1568, 0.6635, 0.313], ["H", "2i", 0.201, 0.4168, 0.4794], ["H", "2i", 0.1894, 0.4962, 0.9724], ["H", "2i", 0.2229, 0.914, 0.7101], ["H", "2i", 0.2184, 0.973, 0.378], ["H", "2i", 0.2626, 0.1581, 0.4765], ["H", "2i", 0.372, 0.7923, 0.2032], ["H", "2i", 0.377, 0.416, 0.721], ["H", "2i", 0.4018, 0.6306, 0.8584], ["H", "2i", 0.4437, 0.4001, 0.4065], ["H", "2i", 0.479, 0.8799, 0.4205], ["N", "2i", 0.0671, 0.2212, 0.192], ["I", "2i", 0.4144, 0.172, 0.0737]], "relaxed_in": "r²SCAN+rVV10", "starting_structure": "a measured one from the Crystallography Open Database"}, "values": {"filled_shells": {"C 2p": {"electrons_per_atom": 2.8, "centre_eV": -4.81, "lower_mark_eV": -9.6, "upper_mark_eV": -1.2}, "H 1s": {"electrons_per_atom": 0.7, "centre_eV": -5.87, "lower_mark_eV": -10.0, "upper_mark_eV": -3.2}, "N 2p": {"electrons_per_atom": 3.5, "centre_eV": -3.47, "lower_mark_eV": -4.6, "upper_mark_eV": -1.9}, "I 5p": {"electrons_per_atom": 4.9, "centre_eV": -1.62, "lower_mark_eV": -4.4, "upper_mark_eV": -0.5}}, "shares_within_0.3_eV_of_the_valence_band_top_percent": {"C 2p": 75, "I 5p": 19, "N 2p": 5, "the rest": 1}, "shares_within_0.3_eV_of_the_conduction_band_bottom_percent": {"C 2p": 86, "N 2p": 9, "I 5p": 1, "the rest": 4}, "shares_of_the_highest_filled_state_percent": {"C 2p": 75, "I 5p": 19, "N 2p": 5, "the rest": 1}, "shares_of_the_lowest_empty_state_percent": {"C 2p": 85, "N 2p": 8, "I 5p": 1, "H 1s": 1, "the rest": 4}}, "ground_state": {"method": "r²SCAN+rVV10", "program": "our DFT code", "energy_above_hull_meV_per_atom": 247, "magnetic_order": "none"}, "notes_on_the_results": {"notes": ["The remaining notes are on the crystal's structure and ground state.", "Its volume ends 7% smaller than in the measured structure from which it began. The calculation leaves out thermal and zero-point expansion."]}, "run_times": {"this_property": ["Our DFT code, r²SCAN+rVV10 single point with density of states (74 atoms, 3×3×3 k-mesh, 294-point k-mesh for the density of states): 7.8 min on 16 vCPUs (Intel Xeon)."]}}